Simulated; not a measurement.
{"formula": "Lu2O2(O2)", "space_group": "C2/m", "property": "spin–orbit splittings at the band edges", "method": {"name": "r²SCAN with spin–orbit coupling", "program": "dft", "known_error": "In our tests on 11 semiconductors with no atom heavier than tellurium, r²SCAN's split-off energies were typically 5% under the measured ones (in Carrier and Wei, arXiv:cond-mat/0403409), while its gaps are usually too narrow, and its spin splittings have had only one test against measurement (Sakano et al., arXiv:1205.3005)."}, "notes": ["The bands, and so the gap, were made self-consistent with spin–orbit coupling, with no atom moved.", "The crystal has an inversion, which with time reversal keeps every level twofold, so no band's spins are split.", "r²SCAN puts lutetium's filled 4f level too high, so it may form the valence top here or mix into it, where a real crystal's doesn't.", "Coordinates of k are in the reciprocal axes of the conventional cell.", "The remaining notes are on the crystal's structure and ground state.", "The gap in r²SCAN is typically 20 to 30% too narrow, by our tests."], "structure": {"cell": {"a": 6.762, "b": 3.577, "c": 6.035, "beta": 95.77}, "sites": [["Lu", "4i", 0.1795, 0, 0.2278], ["O", "4i", 0.1454, 0, 0.8535], ["O", "4i", 0.4042, 0, 0.5478]], "relaxed_in": "r²SCAN", "starting_structure": "a calculated one from the Alexandria database"}, "values": {"r²SCAN_gap_without_the_coupling_eV": 4.3, "r²SCAN_gap_with_the_coupling_eV": 4.24, "valence_top_at": "near k = (0.92, 0, 0.17)", "conduction_bottom_at": "near k = (0.83, 0, 0.04)", "valence_spin_splitting_meV": 0, "valence_spin_splitting_coefficient_α_eV_Å": 0, "conduction_spin_splitting_meV": 0, "conduction_spin_splitting_coefficient_α_eV_Å": 0}, "ground_state": {"method": "r²SCAN", "program": "dft", "energy_above_hull_meV_per_atom": 25, "magnetic_order": "none"}, "notes_on_the_results": {"notes": ["Without the coupling, neither edge is a threefold level that lies clear of the other bands, so no split-off energy is given."]}, "run_times": {"this_property": ["r²SCAN+SOC single point with band energies (6 atoms, 128 k-points, with a search for the band edges over many further k-points): 7 s on 16 vCPUs (AMD EPYC)."]}}